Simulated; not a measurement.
{"formula": "Zn2In", "space_group": "P6_3/mmc", "property": "plasma frequency and Fermi velocity", "method": {"name": "r²SCAN", "program": "The DFT code and BoltzTraP2 26.3.1", "known_error": "In our tests on 28 metals, its plasma frequencies missed the measured ones by 13% in the median and were mostly too high, most of all in the magnets Fe and FeSn, at 1.7 and 2.6 times the measured."}, "notes": ["BoltzTraP2 interpolated the bands from 3402 irreducible k-points. The sums over the Fermi surface are at 300 K, without spin–orbit coupling. The plasma frequency is Drude's, unscreened. All electrons are taken to have one mean free path λ, which isn't calculated. Correlations that make electrons heavier are left out."], "structure": {"cell": {"a": 5.038, "c": 10.07}, "sites": [["Zn", "2a", 0, 0, 0], ["Zn", "6h", 0.1671, 0.3342, 0.25], ["In", "4f", "1/3", "2/3", 0.579]], "relaxed_in": "r²SCAN", "starting_structure": "a calculated one from the Alexandria database"}, "values": {"plasma_frequency_eV": 7.55, "rms_fermi_velocity_1e5_m_per_s": 11.2, "resistivity_times_mean_free_path_1e-16_ohm_m2": 10.5, "lowest_plasma_frequency_eV": 7.39, "highest_plasma_frequency_eV": 7.86, "resistivity_times_mean_free_path_along_best_axis_1e-16_ohm_m2": 9.88, "resistivity_times_mean_free_path_along_worst_axis_1e-16_ohm_m2": 10.9}, "ground_state": {"method": "r²SCAN", "program": "dft", "energy_above_hull_meV_per_atom": 76, "magnetic_order": "none"}, "notes_on_the_results": {"notes": ["The plasma frequency is 7.39 eV in the ab plane and 7.86 along c, with a root mean square of 7.55. On their own k-mesh, these sums have 0.32 states per eV and atom at the Fermi level.", "The resistivity times λ is 10.9 × 10⁻¹⁶ Ω m² in the ab plane and 9.88 along c, with a harmonic mean of 10.5."]}, "run_times": {"this_property": ["r²SCAN single point with band energies (12 atoms, 256 k-points, bands at 36 k-points): 16 s on 4 vCPUs (AMD EPYC).", "r²SCAN single point with band energies, 11 runs (12 atoms, 256 k-points): from 9 s (bands at 84 k-points) to 52 s (bands at 1,701 k-points) on 16 vCPUs (AMD EPYC), summing to 5.0 min.", "BoltzTraP2, band interpolation and Boltzmann transport, 5 runs (12 atoms, 8 bands): from 12 s (36 irreducible k-points) to 21 s (1,270 irreducible k-points) on 4 vCPUs (AMD EPYC), summing to 81 s.", "BoltzTraP2, band interpolation and Boltzmann transport (12 atoms, 8 bands, 3,402 irreducible k-points): 72 s on 32 vCPUs (Intel Xeon).", "Together these used 2.1 vCPU-hours."]}}